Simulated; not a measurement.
{"formula": "Na2TiSi4O11", "space_group": "I4/m", "property": "refractive index and optical absorption", "method": {"name": "r²SCAN by independent particles, moved to HSE06's gap, without excitons, local fields, phonons or spin–orbit coupling", "program": "dft", "known_error": "In our tests on 54 crystals with direct gaps over 1.2 eV, it missed the refractive index measured below the gap by 3% on average, while Abbe numbers were about a quarter too high, and absorption near the edge was often only half the measured."}, "notes": ["The onsets share the error of HSE06's gap. In our tests on 35 oxides of early transition metals to which it gave over 4 eV, HSE06's gap was always wider than the measured one, mostly an edge of absorption, by 1.0 eV on average.", "Coordinates of k are in the reciprocal axes of the conventional cell.", "The remaining notes are on the crystal's structure and ground state.", "In a wide-gap oxide of Ti, V, Nb, Ta, Mo or W, the gap in r²SCAN is typically 0 to 15% below the measured edge of absorption, by our tests."], "values": {"refractive_index_at_long_wavelengths": 1.67, "electronic_permittivity": 2.78, "refractive_index_at_589_nm": 1.7, "refractive_index_at_589_nm_by_polarisation": {"across c": 1.64, "along c": 1.81}, "birefringence_at_long_wavelengths": 0.14, "birefringence_at_589_nm": 0.172, "abbe_number": 29, "onset_of_direct_absorption_at_1_per_μm_eV": 4.48, "onset_above_band_gap_eV": 0.0, "onset_of_direct_absorption_at_10_per_μm_eV": 4.48, "direct_absorption_at_589_nm_per_μm": 0, "efficiency_of_an_ideal_solar_cell_0.5_μm_thick_by_direct_absorption_percent": 0.0}, "measured": ["Measured: refractive index 1.612 (narsarsukite, at 589 nm, tetragonal)."], "structure": {"cell": {"a": 10.745, "c": 7.806}, "sites": [["Na", "8h", 0.1286, 0.1835, 0], ["Ti", "4e", 0, 0, 0.2564], ["Si", "16i", 0.012, 0.6914, 0.3078], ["O", "2a", 0, 0, 0], ["O", "2b", 0, 0, 0.5], ["O", "8h", 0.1968, 0.5444, 0], ["O", "16i", 0.0511, 0.8225, 0.2315], ["O", "16i", 0.0973, 0.3683, 0.1876]], "relaxed_in": "r²SCAN", "starting_structure": "a measured one from the Crystallography Open Database"}, "ground_state": {"method": "r²SCAN", "program": "dft", "energy_above_hull_meV_per_atom": 11, "magnetic_order": "none"}, "notes_on_the_results": {"notes": ["Every transition is moved up by 1.21 eV, which makes the least direct gap 4.48 eV, as in HSE06. That is also its band gap.", "The transition across r²SCAN's least direct gap, at the zone-boundary point k = (0.5, 0.5, 0), is weak: its Kane energy 2|p|²/m is 0.49 eV, as a mean over polarisations (0.00 across c and 1.5 along c). Several states lie at each end, and the Kane energy is summed over those at one end. The first transition at that point whose mean Kane energy is 1 eV or more lies 0.59 eV higher. But absorption is strong just above that gap, so the transition across the least direct gap doesn't describe the edge.", "Some polarisation reaches 1 per μm at 4.48 eV, and at 4.68 eV all of them do, a spread of 0.21 eV. By axis, it is first reached at 4.68 eV across c and 4.48 eV along c.", "Up to 11 eV, the mean ε₂, smoothed, has 6 peaks, of which the lowest in energy and the most prominent are 1.4 at 4.6 eV, 2.5 at 5.1 eV, 1.7 at 6.3 eV and 1.6 at 8.5 eV."]}, "run_times": {"this_property": ["HSE06 single point with band energies (36 atoms, 3×3×3 k-mesh, bands at 5 k-points): 46 s on 16 vCPUs (AMD EPYC).", "r²SCAN single point with independent-particle optics, 2 runs (36 atoms, 45 k-points): 34 s (1 k-point for the optics, 65 empty bands) and 8.2 min (110 empty bands) on 4 vCPUs (AMD EPYC).", "Together these used 47 vCPU-minutes."]}}